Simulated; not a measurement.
{"formula": "NiSnSe4", "space_group": "Imma", "property": "optical response and colour of a metal", "method": {"name": "r²SCAN", "program": "dft", "known_error": "In our tests on 21 metals, its reflectance near 633 nm missed the measured one by 4 percentage points in the median, but by 19 to 28 in copper, TiN and AuAl₂, and in an earlier test by 38 in VN."}, "notes": ["The spectrum is that of independent particles, without local fields or spin–orbit coupling. The free electrons' damping isn't calculated, but taken as 0.1 eV. The transitions between bands are smeared by 0.1 eV, and their lifetimes, which would smooth peaks and dips, are left out.", "A reflectance is a flat surface's at normal incidence, and the colour is that of its mirror reflection in daylight. They and ε are means over polarisations. The film is free-standing and has that mean ε, and the sunlight is AM1.5G. The sphere is far smaller than the wavelength, and a value for a range is a mean over photon energy. The dip is the lowest clear local minimum from 390 to 750 nm, and its place is only rough."], "caution": "Some of these results are doubtful; see the notes after them.", "values": {"unscreened_plasma_energy_of_free_electrons_eV": null, "polarisation_of_plasmon_and_onset": "none, as they are those of the mean ε", "lowest_plasmon_eV": null, "interband_onset_eV": null, "reflectance_percent": {"450 nm": 32, "550 nm": 31, "633 nm": 38, "650 nm": 39}, "permittivity_at_633_nm": {"ε1": 3.2, "ε2": 9.9}, "dip_in_reflectance": {"wavelength_nm": 490, "reflectance_percent": 30}, "interband_ε2": {"0.5 eV": 2.7, "0.75 eV": 6.6, "1 eV": 19, "1.25 eV": 16, "1.5 eV": 16, "2 eV": 9.4, "3 eV": 7.9, "5 eV": 7.5}, "colour_CIELAB": {"L*": 63, "a*": 6, "b*": 1, "C*": 6}, "sunlight_absorbed_by_an_opaque_piece_percent": 60, "daylight_through_a_10_nm_film_percent": 50, "width_of_hyperbolic_range_eV": 0.0, "absorption_of_a_small_sphere_in_water_um2_per_um3": {"400 to 700 nm": 14, "700 to 1350 nm": 5.1}, "mean_interband_ε2_from_800_to_2500_nm": 13}, "structure": {"cell": {"a": 7.257, "b": 7.698, "c": 10.305}, "sites": [["Ni", "4c", 0.25, 0.25, 0.25], ["Sn", "4a", 0, 0, 0], ["Se", "8h", 0, 0.0414, 0.2582], ["Se", "8i", 0.2404, 0.25, 0.4874]], "relaxed_in": "r²SCAN", "starting_structure": "a calculated one from the Alexandria database"}, "ground_state": {"method": "r²SCAN", "program": "dft", "energy_above_hull_meV_per_atom": 77, "magnetic_order": "none"}, "notes_on_the_results": {"notes": ["In this method it is a semimetal, whose few free carriers depend on how the Fermi level is smeared. Their plasma energy comes out about 0.9 eV (1.3 along a, 0.6 along b and 0.7 along c), which is too rough to count as a value, and the plasmon gets none either.", "Up to 8 eV, the mean ε₂ of the transitions between bands has local peaks of 18 at 1.0 eV and 10 at 3.8 eV. It is already over 1 at 0.3 eV, the lowest energy that is looked at, so no onset is given.", "At 633 nm, by axis, ε is 0.07 + 12i along a, 5.7 + 7.6i along b and 3.9 + 10i along c. Depending on the polarisation, it reflects 45% along a, 31% along b and 37% along c, a contrast of 14 points.", "The absorption of a small sphere of it in water has no strong, clear peak between 0.5 and 5 eV, but rises to 50 μm² per μm³ by 5 eV. The sphere's plasmon needs ε₁ near −3.5 and a small ε₂.", "From 4.84 eV to 6.99 eV, ε₁ is negative for one polarisation and positive for another, and that is the widest of several such stretches. But to count as hyperbolic it has to be larger in size than ε₂ in both, and no such range is 0.05 eV wide. Within that stretch it comes nearest at 6.31 eV, where ε is 0.21 + 8.6i along a, −1.8 + 5.6i along b and 2.2 + 6.8i along c."]}, "run_times": {"this_property": ["r²SCAN single point with independent-particle optics (12 atoms, 192 k-points, 189 bands, k·p interpolation between the k-points): 3.7 min on 4 vCPUs (Intel Xeon)."]}}